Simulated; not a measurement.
{"formula": "SrMgB2O5", "space_group": "P2_1/c", "property": "phonon spectrum", "method": {"name": "harmonic phonons by finite displacements in r²SCAN", "program": "The DFT code for the forces and phonopy 4.13 for the interpolation, with our own scripts for the force constants and sums", "known_error": "In our tests of r²SCAN on insulators without moments, the highest optical frequency at Γ, without any longitudinal shift, was typically 1.3% from the measured one (91 crystals) and the entropy at 298 K 1.2% (62), with nine in ten within about 6 and 4%, but one soft polar mode was 30% too low."}, "notes": ["The force constants are from frozen waves at 8 distinct wavevectors, on a superlattice that is at least 10 Å across.", "The LO–TO splitting is from Born charges and ε∞ found by perturbation theory with r²SCAN.", "The optical frequencies at Γ are without the shift of the longitudinal modes.", "The sums over the modes are given whether or not the crystal survives to each temperature, and leave out anharmonicity and thermal expansion.", "An instability between the calculated wavevectors could be missed, as could a weak one to a uniform strain.", "The Debye temperature is that of a Debye spectrum with the same mean frequency, and can lie far from the usual one, which rests on the sound waves.", "The dispersion's lines are in the reciprocal axes of the conventional cell, and run from Γ up to the wave that doubles the primitive cell. A point with * is interpolated, which is least sure for the lowest branches, and can make a real mode imaginary. At ζ = 0 the longitudinal modes have their shift for that direction. Only the lowest and the highest modes are listed, and … stands for the rest.", "Wavevectors q are in the reciprocal axes of the conventional cell.", "The remaining notes are on the crystal's structure and ground state.", "The gap in r²SCAN is typically 20 to 30% too narrow, by our tests."], "values": {"has_imaginary_modes": false, "highest_frequency_cm-1": 1484, "optical_frequencies_at_gamma_cm-1": [70, 85, 87, 90, 99, 102, 109, 114, 119, 137, 138, 141, 141, 154, 162, 163, 165, 172, 173, 174, 180, 180, 191, 199, 201, 203, 219, 222, 225, 247, 250, 250, 260, 271, 272, 277, 283, 287, 299, 301, 307, 317, 330, 336, 337, 350, 364, 365, 370, 387, 394, 398, 415, 421, 427, 445, 450, 481, 482, 491, 492, 500, 500, 505, 505, 637, 639, 647, 654, 676, 682, 683, 686, 712, 712, 719, 720, 751, 753, 768, 770, 850, 852, 853, 855, 1011, 1015, 1015, 1017, 1151, 1161, 1164, 1208, 1273, 1278, 1279, 1302, 1346, 1349, 1361, 1361, 1385, 1394, 1424, 1440], "highest_longitudinal_frequency_at_gamma_cm-1": 1484, "frequencies_at_zone_boundary_cm-1": {"q = (0, 0, 1/2)": [37, 37, 62, 62, 84, 84, 97, 97, 115, 115, 117, 117, 135, 135, 138, 138, 154, 154, 161, 161, 172, 172, 178, 178, 192, 192, 204, 204, 211, 211, 222, 222, 234, 234, 262, 262, 272, 272, 285, 285, 287, 287, 305, 305, 332, 332, 336, 336, 356, 356, 390, 390, 397, 397, 407, 407, 424, 424, 449, 449, 484, 484, 490, 490, 501, 501, 506, 506, 642, 642, 654, 654, 681, 681, 683, 683, 712, 712, 720, 720, 752, 752, 769, 769, 850, 850, 854, 854, 1013, 1013, 1016, 1016, 1162, 1162, 1208, 1208, 1279, 1279, 1304, 1304, 1348, 1348, 1361, 1361, 1407, 1407, 1452, 1452], "q = (1/2, 0, 0)": [52, 72, 72, 74, 87, 94, 102, 104, 110, 111, 122, 125, 130, 131, 145, 151, 152, 166, 167, 172, 174, 175, 175, 180, 189, 193, 201, 215, 218, 222, 226, 226, 239, 251, 251, 258, 258, 268, 274, 278, 286, 288, 293, 310, 310, 329, 329, 335, 355, 355, 365, 365, 389, 406, 417, 421, 431, 439, 450, 453, 481, 483, 490, 491, 499, 501, 503, 512, 639, 643, 644, 649, 680, 680, 680, 690, 733, 737, 737, 739, 751, 756, 757, 761, 850, 853, 854, 855, 1011, 1015, 1015, 1017, 1170, 1174, 1176, 1185, 1271, 1272, 1283, 1299, 1347, 1352, 1352, 1364, 1382, 1392, 1393, 1430], "q = (1/2, 0, 1/2)": [57, 57, 84, 84, 97, 97, 104, 104, 117, 117, 125, 125, 128, 128, 146, 146, 154, 154, 164, 164, 176, 176, 181, 181, 187, 187, 207, 207, 213, 213, 228, 228, 237, 237, 260, 260, 265, 265, 278, 278, 283, 283, 302, 302, 319, 319, 332, 332, 355, 355, 362, 362, 398, 398, 424, 424, 441, 441, 452, 452, 484, 484, 491, 491, 499, 499, 507, 507, 642, 642, 644, 644, 678, 678, 687, 687, 734, 734, 739, 739, 749, 749, 763, 763, 852, 852, 854, 854, 1013, 1013, 1016, 1016, 1156, 1156, 1194, 1194, 1271, 1271, 1294, 1294, 1348, 1348, 1359, 1359, 1388, 1388, 1414, 1414], "q = (0, 1/2, 0)": [64, 64, 92, 92, 100, 100, 114, 114, 114, 114, 123, 123, 134, 134, 145, 145, 159, 159, 171, 171, 175, 175, 184, 184, 202, 202, 215, 215, 234, 234, 238, 238, 258, 258, 271, 271, 275, 275, 284, 284, 293, 293, 297, 297, 329, 329, 332, 332, 357, 357, 368, 368, 388, 388, 411, 411, 436, 436, 447, 447, 479, 479, 490, 490, 500, 500, 508, 508, 638, 638, 653, 653, 679, 679, 680, 680, 712, 712, 719, 719, 751, 751, 767, 767, 848, 848, 855, 855, 1008, 1008, 1014, 1014, 1156, 1156, 1188, 1188, 1276, 1276, 1285, 1285, 1347, 1347, 1379, 1379, 1402, 1402, 1475, 1475], "q = (0, 1/2, 1/2)": [68, 68, 85, 85, 106, 106, 110, 110, 118, 118, 119, 119, 137, 137, 142, 142, 155, 155, 170, 170, 176, 176, 184, 184, 209, 209, 217, 217, 232, 232, 247, 247, 252, 252, 269, 269, 272, 272, 283, 283, 293, 293, 294, 294, 331, 331, 341, 341, 354, 354, 365, 365, 392, 392, 404, 404, 438, 438, 441, 441, 482, 482, 489, 489, 503, 503, 510, 510, 642, 642, 648, 648, 679, 679, 681, 681, 712, 712, 718, 718, 751, 751, 767, 767, 849, 849, 855, 855, 1008, 1008, 1014, 1014, 1156, 1156, 1188, 1188, 1276, 1276, 1284, 1284, 1356, 1356, 1361, 1361, 1411, 1411, 1475, 1475], "q = (1/2, 1/2, 0)": [82, 82, 88, 88, 105, 105, 111, 111, 124, 124, 126, 126, 140, 140, 148, 148, 164, 164, 177, 177, 181, 181, 190, 190, 203, 203, 211, 211, 232, 232, 242, 242, 258, 258, 264, 264, 275, 275, 279, 279, 291, 291, 298, 298, 326, 326, 338, 338, 358, 358, 362, 362, 386, 386, 402, 402, 434, 434, 450, 450, 481, 481, 483, 483, 499, 499, 511, 511, 639, 639, 648, 648, 677, 677, 686, 686, 730, 730, 735, 735, 748, 748, 751, 751, 849, 849, 853, 853, 1008, 1008, 1013, 1013, 1160, 1160, 1179, 1179, 1279, 1279, 1284, 1284, 1354, 1354, 1381, 1381, 1404, 1404, 1440, 1440], "q = (1/2, 1/2, 1/2)": [82, 82, 96, 96, 102, 102, 108, 108, 123, 123, 127, 127, 134, 134, 152, 152, 165, 165, 170, 170, 178, 178, 193, 193, 205, 205, 228, 228, 232, 232, 249, 249, 249, 249, 254, 254, 276, 276, 278, 278, 288, 288, 297, 297, 328, 328, 347, 347, 354, 354, 358, 358, 388, 388, 396, 396, 436, 436, 451, 451, 483, 483, 486, 486, 500, 500, 508, 508, 642, 642, 646, 646, 676, 676, 686, 686, 730, 730, 736, 736, 748, 748, 751, 751, 851, 851, 851, 851, 1009, 1009, 1013, 1013, 1161, 1161, 1178, 1178, 1280, 1280, 1284, 1284, 1359, 1359, 1368, 1368, 1418, 1418, 1434, 1434]}, "dispersion_cm-1": {"(ζ, 0, 0)": {"ζ = 0": [0, 0, 0, 70, 85, 87, 90, 100, 101, 109, 114, 119, 137, 138, 141, 150, 162, "…", 1361, 1386, 1394, 1424, 1440], "ζ = 1/4*": [28, 39, 64, 83, 89, 91, 96, 100, 103, 104, 112, 123, 131, 133, 146, "…", 1363, 1384, 1393, 1406, 1436], "ζ = 1/2": [52, 72, 72, 74, 87, 94, 102, 104, 110, 111, 122, 125, 130, 131, 145, "…", 1364, 1382, 1392, 1393, 1430]}, "(0, ζ, 0)": {"ζ = 0": [0, 0, 0, 70, 86, 87, 90, 99, 101, 109, 119, 120, 138, 141, 141, 153, 154, "…", 1385, 1388, 1394, 1440, 1484], "ζ = 1/4*": [30, 63, 83, 84, 95, 96, 100, 105, 115, 116, 120, 126, 135, 137, 145, "…", 1383, 1385, 1403, 1456, 1483], "ζ = 1/2": [64, 64, 92, 92, 100, 100, 114, 114, 114, 114, 123, 123, 134, 134, 145, 145, 159, 159, 171, 171, 175, 175, 184, 184, 202, 202, 215, 215, 234, 234, "…", 1285, 1285, 1347, 1347, 1379, 1379, 1402, 1402, 1475, 1475]}, "(0, 0, ζ)": {"ζ = 0": [0, 0, 0, 70, 85, 87, 90, 100, 101, 109, 114, 119, 137, 138, 141, 143, 156, "…", 1363, 1394, 1424, 1440, 1458], "ζ = 1/4*": [20, 30, 55, 60, 81, 84, 94, 97, 108, 110, 115, 120, 133, 139, 141, "…", 1362, 1398, 1418, 1445, 1457], "ζ = 1/2": [37, 37, 62, 62, 84, 84, 97, 97, 115, 115, 117, 117, 135, 135, 138, 138, 154, 154, 161, 161, 172, 172, 178, 178, 192, 192, 204, 204, 211, 211, "…", 1304, 1304, 1348, 1348, 1361, 1361, 1407, 1407, 1452, 1452]}}, "density_of_states": {"bin_width_cm-1": 100, "percent_of_modes": [5, 18, 16, 11, 10, 3, 7, 7, 4, 0, 4, 3, 4, 5, 3]}, "mean_frequency_cm-1": 536, "mean_frequency_by_element_cm-1": {"Sr": 136, "Mg": 347, "B": 909, "O": 505}, "debye_temperature_of_the_mean_frequency_K": 1028, "widest_gap_cm-1": 152, "branch_groups": [{"branches": 68, "range_cm-1": [0, 519], "kinetic_energy_percent": {"O": 58, "Sr": 18, "Mg": 17}}, {"branches": 4, "range_cm-1": [637, 657], "kinetic_energy_percent": {"O": 80, "B": 16}}, {"branches": 4, "range_cm-1": [676, 690], "kinetic_energy_percent": {"O": 75, "B": 24}}, {"branches": 8, "range_cm-1": [712, 770], "kinetic_energy_percent": {"B": 70, "O": 29}}, {"branches": 4, "range_cm-1": [848, 856], "kinetic_energy_percent": {"O": 83, "B": 16}}, {"branches": 4, "range_cm-1": [1008, 1017], "kinetic_energy_percent": {"O": 99}}, {"branches": 4, "range_cm-1": [1151, 1237], "kinetic_energy_percent": {"B": 63, "O": 37}}, {"branches": 4, "range_cm-1": [1270, 1311], "kinetic_energy_percent": {"B": 70, "O": 30}}, {"branches": 8, "range_cm-1": [1343, 1484], "kinetic_energy_percent": {"B": 72, "O": 28}}], "zero_point_energy_meV_per_atom": 99.7, "vibrational_free_energy_meV_per_atom": {"50 K": 100, "100 K": 98, "200 K": 91, "298 K": 78, "600 K": 6, "1000 K": -138}, "vibrational_entropy_J_per_K_mol_atoms": {"50 K": 1.0, "100 K": 3.9, "200 K": 10.3, "298 K": 15.9, "600 K": 28.8, "1000 K": 40.1}, "isochoric_heat_capacity_J_per_K_mol_atoms": {"50 K": 2.3, "100 K": 6.5, "200 K": 12.2, "298 K": 15.7, "600 K": 21.0, "1000 K": 23.2}, "isochoric_specific_heat_at_298_K_J_per_g_K": 0.66, "mean_on_site_force_constant_N_per_m": {"Sr": 119, "Mg": 197, "B": 638, "O": 355}, "rms_displacement_along_one_axis_at_298_K_Å": {"Sr": 0.087, "Mg": 0.083, "B": 0.082, "O": 0.097}, "rms_displacement_along_one_axis_at_0_K_Å": {"Sr": 0.041, "Mg": 0.05, "B": 0.053, "O": 0.059}, "rms_displacement_by_axis_at_298_K_Å": {"Sr": {"a": 0.092, "b": 0.087, "c": 0.08}, "Mg": {"a": 0.096, "b": 0.078, "c": 0.074}, "B": {"a": 0.095, "b": 0.075, "c": 0.073}, "O": {"a": 0.121, "b": 0.085, "c": 0.084}}}, "structure": {"cell": {"a": 6.466, "b": 5.333, "c": 12.036, "beta": 102.59}, "sites": [["Sr", "4e", 0.1852, 0.1097, 0.1905], ["Mg", "4e", 0.347, 0.5857, 0.3945], ["B", "4e", 0.183, 0.0904, 0.4325], ["B", "4e", 0.3558, 0.6334, 0.1172], ["O", "4e", 0.1281, 0.1817, 0.8845], ["O", "4e", 0.1514, 0.6226, 0.8699], ["O", "4e", 0.2849, 0.082, 0.5493], ["O", "4e", 0.3774, 0.6036, 0.2303], ["O", "4e", 0.3978, 0.6493, 0.5666]], "relaxed_in": "r²SCAN", "starting_structure": "a calculated one from the Materials Project"}, "ground_state": {"method": "r²SCAN", "program": "dft", "energy_above_hull_meV_per_atom": 0, "magnetic_order": "none"}, "notes_on_the_results": {"notes": ["The zone's boundary is listed only where a wave doubles the cell. The softest mode there has 42% of its kinetic energy on Sr, 37% on O and 12% on Mg, and moves the atoms mostly along a."]}, "run_times": {"this_property": ["r²SCAN single point (36 atoms, 32 k-points): 42 s on 4 vCPUs (AMD EPYC).", "r²SCAN single point, 246 runs: from 10 s (36 atoms, 32 k-points) to 46 s (72 atoms, 16 k-points) on 16 vCPUs, summing to 99 min.", "r²SCAN DFPT permittivity and Born charges with their ground state (36 atoms, 24 k-points, further k-points of its own for the field's response): 32 s on 16 vCPUs (AMD EPYC).", "phonopy, phonon spectrum and thermal properties from given force constants (36 atoms): 37 s on 4 vCPUs (Intel Xeon).", "phonopy, phonon density of states from given force constants (36 atoms): 9 s on 4 vCPUs (Intel Xeon).", "phonopy, phonon dispersion from given force constants (36 atoms): 2 s on 4 vCPUs (Intel Xeon).", "Together these used 27 vCPU-hours."]}}